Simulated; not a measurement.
{"formula": "C16H20O", "space_group": "P2_1", "property": "refractive index and optical absorption", "method": {"name": "r²SCAN+rVV10 by independent particles, moved to HSE06's gap, without excitons, local fields, phonons or spin–orbit coupling", "program": "dft", "known_error": "In our tests on three crystals of molecules or rare-gas atoms the refractive index was 6 to 9% too high, partly because their relaxed cells are denser than the measured ones."}, "notes": ["The onsets rest on HSE06's gap, which is too narrow in such crystals, and leave out excitons, which lower a real edge and so take back much of that error, or reverse it. In our two tests, that gap lay 0.3 and 0.4 eV above the measured edge of absorption.", "Coordinates of k are in the reciprocal axes of the conventional cell.", "The remaining notes are on the crystal's structure and ground state.", "In a crystal of molecules, the gap in r²SCAN+rVV10 was typically 35 to 45% narrower than by G₀W₀ in our tests."], "values": {"refractive_index_at_long_wavelengths": 1.71, "electronic_permittivity": 2.91, "refractive_index_at_589_nm": 1.74, "refractive_index_at_589_nm_by_polarisation": {"along b": 1.71, "at 30° from c": 1.73, "at 33° from a": 1.78}, "birefringence_at_long_wavelengths": 0.055, "birefringence_at_589_nm": 0.063, "abbe_number": 31, "onset_of_direct_absorption_at_1_per_μm_eV": 5.29, "onset_above_band_gap_eV": 0.34, "onset_of_direct_absorption_at_10_per_μm_eV": 5.29, "direct_absorption_at_589_nm_per_μm": 0, "efficiency_of_an_ideal_solar_cell_0.5_μm_thick_by_direct_absorption_percent": 0.0}, "structure": {"cell": {"a": 11.522, "b": 4.582, "c": 11.968, "beta": 93}, "sites": [["C", "2a", -0.0034, 0, 0.1609], ["C", "2a", 0.0032, 0.8771, 0.2796], ["C", "2a", 0.1061, 0.9286, 0.1], ["C", "2a", 0.1123, 0.9832, 0.3473], ["C", "2a", 0.1159, 0.8461, 0.4621], ["C", "2a", 0.1986, 0.6754, 0.5024], ["C", "2a", 0.2142, 0.0403, 0.1659], ["C", "2a", 0.222, 0.9226, 0.2853], ["C", "2a", 0.2824, 0.5074, 0.5421], ["C", "2a", 0.3179, 0.4948, 0.8043], ["C", "2a", 0.3272, 0.3409, 0.9043], ["C", "2a", 0.3849, 0.6188, 0.6144], ["C", "2a", 0.3975, 0.4486, 0.7223], ["C", "2a", 0.4156, 0.1368, 0.9229], ["C", "2a", 0.4859, 0.2445, 0.7413], ["C", "2a", 0.4947, 0.0889, 0.8412], ["H", "2a", 0.0062, 0.6378, 0.2756], ["H", "2a", 0.0144, 0.7379, 0.836], ["H", "2a", 0.041, 0.8869, 0.5119], ["H", "2a", 0.0747, 0.4331, 0.6766], ["H", "2a", 0.0804, 0.4139, 0.8852], ["H", "2a", 0.1009, 0.0208, 0.0155], ["H", "2a", 0.1042, 0.221, 0.3581], ["H", "2a", 0.1125, 0.6909, 0.09], ["H", "2a", 0.2115, 0.2798, 0.1683], ["H", "2a", 0.2358, 0.6855, 0.2831], ["H", "2a", 0.25, 0.6571, 0.7904], ["H", "2a", 0.2665, 0.383, 0.9688], ["H", "2a", 0.2796, 0.2734, 0.5257], ["H", "2a", 0.2928, 0.9802, 0.124], ["H", "2a", 0.2975, 0.0149, 0.3319], ["H", "2a", 0.3692, 0.8482, 0.6344], ["H", "2a", 0.4238, 0.016, 1.0007], ["H", "2a", 0.4367, 0.4289, 0.1451], ["H", "2a", 0.4516, 0.7075, 0.3217], ["H", "2a", 0.4972, 0.7795, 0.5128], ["O", "2a", 0.4903, 0.5981, 0.5568]], "relaxed_in": "r²SCAN+rVV10", "starting_structure": "a measured one from the Crystallography Open Database"}, "ground_state": {"method": "r²SCAN+rVV10", "program": "dft", "energy_above_hull_meV_per_atom": 156, "magnetic_order": "none"}, "notes_on_the_results": {"notes": ["Every transition is moved up by 0.83 eV, which makes the least direct gap 5.29 eV, as in HSE06. The band gap in HSE06 is 4.95 eV, and without phonons nothing is absorbed between the two.", "The transition across r²SCAN+rVV10's least direct gap, at a point near k = (0.29, 0.45, 0.16), is allowed: its Kane energy 2|p|²/m is 1.31 eV, as a mean over polarisations. That is summed over the 2 transitions within about 0.03 eV of the lowest. Another strong transition lies only 0.08 eV higher, and isn't counted.", "Some polarisation reaches 1 per μm at 5.29 eV, and at 5.50 eV all of them do, a spread of 0.22 eV. The first polarisation lies along b and the last at 40° from c, 90° apart.", "Up to 12 eV, the mean ε₂, smoothed by 0.1 eV, has peaks of 3.5 at 5.6 eV and 4.0 at 6.4 eV.", "The remaining notes are on the crystal's structure and ground state.", "Its volume ends 6% smaller than in the measured structure from which it began. The calculation leaves out thermal and zero-point expansion."]}, "run_times": {"this_property": ["HSE06 single point with band energies (74 atoms, 8 k-points, bands at 6 k-points): 73 s on 16 vCPUs (Intel Xeon).", "r²SCAN+rVV10 single point with independent-particle optics (74 atoms, 30 k-points, 254 bands, k·p interpolation between the k-points): 89 s on 16 vCPUs (Intel Xeon).", "r²SCAN+rVV10 single point with independent-particle optics (74 atoms, 30 k-points, 1 k-point for the optics, 106 empty bands): 78 s on 16 vCPUs (Intel Xeon).", "Together these used 64 vCPU-minutes."]}}